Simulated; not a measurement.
{"property": "formation energy and charge levels of a defect in a 2D semiconductor or insulator", "host": "monolayer WTe₂ (2H)", "formula": "WTe2", "defect": "H on a site of Te", "symbol": "H_Te", "series": ["Atoms on a site of Te, in monolayer WTe₂, with what is put in changing", "Monolayers with H on the site of an anion, with the host changing"], "method": "Plane-wave PAW DFT in our DFT code, on a free-standing monolayer that repeats only in its plane, with no symmetry and no vibrations. r²SCAN+rVV10 made 85 rough relaxations in a cell of 36 sites at one k-point, from different sites, remade bonds, random moves and net spins, and from the lowest neutral shapes among 120 relaxations in a learned potential. The search had no starts from the learned potential PET-MAD. In 3,051 other cases its starts gave a neutral form over 0.1 eV (4% of a typical gap) below the other first starts' in 1.0%, and such a form of another defect in 2.4%. That test covered only neutral states. r²SCAN+rVV10 relaxed the lowest few at each charge in the main cell of 108 sites at Γ, and HSE06, which has no dispersion here, relaxed the lowest few of those, and each charge's shape at the next. r²SCAN+rVV10 also tried HSE06's lowest. rev-vdW-DF2 relaxed only r²SCAN+rVV10's lowest, or failing that HSE06's. Each of these three functionals has its own lattice, which is held. Forces were brought under 0.025 eV/Å. The charges from −2 to +2 were tried. The screened hybrid is a single point on HSE06's structure. It is r²SCAN with a share of exact exchange that follows the sheet's calculated screening, from 5% at short range to 100% at long range. Spin–orbit coupling is only in the values that name it, which are single points with any moment along the normal. Each listed charge's lowest state in the main cell was tested by our DFT code's search for lower electronic states. A charged cell is corrected to a lone defect by our own form of the dielectric-slab correction (after Komsa and others, Phys. Rev. X 4, 031044), with r²SCAN+rVV10's static polarisabilities and the far atoms' potentials.", "lab_check_and_known_error": "This kind missed its lab check for levels, sites and ionisation energies, and passed it for the type of doping. The levels were measured by tunnelling in Mo and W dichalcogenides on substrates, while these sheets are free, and are themselves uncertain by 0.1 to 0.35 eV. With spin–orbit shifts added, HSE06's one-electron levels missed 21 measured depths by 0.30 eV on average (14% of the gap, against a mark of 10%), mostly by being shallower, and ordered 87% of clearly different pairs rightly. Its charge transition levels missed 12 by 0.29 eV (15%), the screened hybrid's by 0.27 (14%), and both ordered only 55% rightly. HSE06 had the measured type of doping in 24 of 26 cases, and the site, shape or spin in 10 of 14, some of them measured on thicker crystals, and two hosts' ionisation energies missed by 3% on average. Before doubtful measurements were set aside those were 25 of 29, 10 of 15 and, for three hosts, 6%. No formation energy was checked against a measurement. In r²SCAN+rVV10, and mostly in Mo and W dichalcogenides, a cell about twice as large moved formation energies and levels by 0.02 eV on average (under 1% of the mean energy or gap), though a shallow carrier's can move by 0.2. In that functional VASP repeated 49 formation energies to 0.02 eV on average (0.7% of their mean size), and 99 levels to under 0.01 eV (0.3% of the gap). In 59 cases from across this kind, a search with three times the starts found an HSE06 state that was over 0.1 eV lower (4% of a typical gap) at 10 of 195 charges, by up to 0.85 eV, though at none in a Mo or W dichalcogenide.", "definitions": "A defect counts as named while its guests stay near their sites and no other atom leaves its own by most of a bond. Other defects of the same atoms, such as swaps, weren't searched in full. Charge transition levels are thermodynamic, between the lowest shapes and spins found at each charge, and include the weakly screened energy of charging a sheet in vacuum. Of the band gaps, only the screened hybrid's and G₀W₀'s have that energy too, so a level just beyond another method's edge (a negative depth) can be inside a free sheet's gap. The screened hybrid's depths can be a few tenths of an eV too large, as its gap is mostly wider than G₀W₀'s and lacks spin–orbit coupling. A substrate or a dielectric would narrow the gap, and make donors and acceptors shallower. A carrier spreads over the cell if its mean weight on the outer half of the atoms is over 60% of that on all. A charge that is only such a carrier isn't counted, and a method that doesn't hold a charge has no value for its levels. A defect that is positive at mid-gap acts as a donor, and one that is negative as an acceptor, while a neutral one may still be a deep trap. There two charges are given where a level lies within 0.1 eV, and a neutral defect's spread carrier counts as given up. The screening length is 2π times the in-plane polarisability. One-electron levels are Kohn–Sham eigenvalues above that method's valence band, aligned by the far atoms with no charge correction. They're among the ten bands on either side of the last filled one, less those that spread over the cell. Without spin or spin–orbit coupling each holds two electrons. HSE06's solid reservoirs have r²SCAN+rVV10's cells, which are scaled to its own minimum unless they hold layers, chains or molecules. In a limit that is rich in one of the host's elements, the monolayer sets the other's, and no further compound is considered. A method in which the monolayer is unstable against its elements has no such limits. Heights count from the bent sheet, and nearest atoms are in Å from the defect's middle, with z along the normal. Moments are Hirshfeld's. A small v is a vacancy.", "notes": ["This semiconducting 2H form of WTe₂ is metastable. In r²SCAN+rVV10 the 1T′ monolayer is 0.12 eV lower for each formula unit.", "At the charge +2, r²SCAN+rVV10 didn't hold a further hole at the defect.", "In r²SCAN+rVV10 the level to the charge -2 lies well inside the conduction band, and isn't listed."], "host_values": {"lattice_constants_Å": {"HSE06": [3.52], "r²SCAN+rVV10": [3.538], "rev-vdW-DF2": [3.541]}, "bonds_in_HSE06_Å": {"W–Te": [2.71]}, "band_gap_eV": {"HSE06": 1.53, "screened hybrid": 1.9, "r²SCAN+rVV10": 1.18, "rev-vdW-DF2": 1.1, "r²SCAN+rVV10 with spin–orbit coupling": 0.86, "G₀W₀ from r²SCAN, on HSE06's structure": 1.71}, "valence_band_from_the_vacuum_eV": {"HSE06": -5.0, "screened hybrid": -5.2, "r²SCAN+rVV10": -4.88, "rev-vdW-DF2": -4.9, "r²SCAN+rVV10 with spin–orbit coupling": -4.59}, "static_screening_length_in_r²SCAN+rVV10_Å": 61.4, "carriers_trapped_by_the_perfect_sheet": {"about": "In the same cells and methods, the sheet with no defect was searched for a pair of holes or of electrons that traps itself, from joined atoms and broken bonds, and in HSE06 for a single carrier, from a few distortions. A positive depth means that they are lower trapped than in the band, and a negative one that the state is metastable. No barrier to trapping was calculated, and none of this was checked against a measurement.", "states": [{"carriers": "an electron", "structure_in_HSE06": "No bond is made or broken. The largest moment is 0.49 μB, on W.", "transition": "(0/-1)", "below_the_conduction_band_eV": {"HSE06": -0.28, "screened hybrid": -0.08}}]}, "formation_energy_eV_per_formula_unit": {"HSE06": -0.39, "r²SCAN+rVV10": 0.01, "rev-vdW-DF2": 0.06}}, "formation_energy_when_neutral_eV": {"from H₂ gas and solid Te (P3_121)": {"HSE06": 2.16, "r²SCAN+rVV10": 2.11, "rev-vdW-DF2": 2.05}, "on the two limits": "They are lower bounds, since a guest's own compounds with the host's elements may form first, which can raise them by several eV.", "W-rich, with H from H₂ gas": {"HSE06": 1.96}, "Te-rich, with H from H₂ gas": {"HSE06": 2.16}}, "charge_with_the_Fermi_level_at_mid_gap": {"HSE06": "0", "screened hybrid": "0", "r²SCAN+rVV10": "0", "rev-vdW-DF2": "0"}, "charges_stable_within_the_gap": {"HSE06": [1, 0, -1], "screened hybrid": [1, 0, -1]}, "charge_transition_levels": [{"transition": "(+1/0)", "from_the_vacuum_eV": {"HSE06": -4.64, "screened hybrid": -4.62, "r²SCAN+rVV10": -4.65, "rev-vdW-DF2": -4.63, "r²SCAN+rVV10 with spin–orbit coupling": -4.59}, "above_the_valence_band_eV": {"HSE06": 0.36, "screened hybrid": 0.59, "r²SCAN+rVV10": 0.23, "rev-vdW-DF2": 0.26, "r²SCAN+rVV10 with spin–orbit coupling": 0.0}, "below_the_conduction_band_eV": {"HSE06": 1.17, "screened hybrid": 1.32, "r²SCAN+rVV10": 0.94, "rev-vdW-DF2": 0.83, "r²SCAN+rVV10 with spin–orbit coupling": 0.85}}, {"transition": "(0/-1)", "from_the_vacuum_eV": {"HSE06": -3.79, "screened hybrid": -3.84, "r²SCAN+rVV10": -3.91, "rev-vdW-DF2": -4.06, "r²SCAN+rVV10 with spin–orbit coupling": -3.88}, "above_the_valence_band_eV": {"HSE06": 1.2, "screened hybrid": 1.36, "r²SCAN+rVV10": 0.97, "rev-vdW-DF2": 0.84, "r²SCAN+rVV10 with spin–orbit coupling": 0.71}, "below_the_conduction_band_eV": {"HSE06": 0.32, "screened hybrid": 0.54, "r²SCAN+rVV10": 0.21, "rev-vdW-DF2": 0.26, "r²SCAN+rVV10 with spin–orbit coupling": 0.15}}], "agreement_of_the_methods": "HSE06, r²SCAN+rVV10 and rev-vdW-DF2 agree on the sign of the formation energy from the elements, and span 0.11 eV, or 5% of the largest. HSE06, screened hybrid, r²SCAN+rVV10 and rev-vdW-DF2 agree on its charge at mid-gap. From the vacuum, the 4 functionals' (+1/0) levels span 0.03 eV, or 2% of HSE06's gap. From the vacuum, the 4 functionals' (0/-1) levels span 0.27 eV, or 18% of HSE06's gap.", "states": [{"charge": 1, "method": "HSE06", "net_spin_μB": 0, "structure": "One H lies 0.99 Å inwards from a site of Te, with 3 W at 2.04 Å.", "Bader_charges_e": ["H -0.47"], "one_electron_levels_in_the_gap_eV": {"HSE06": ["1.04 (×2): empty, 61% on W, 30% on Te, 9% on H"], "r²SCAN+rVV10 with spin–orbit coupling": ["0.41 (×2): empty", "0.50 (×2): empty"]}, "charge_correction_eV": 0.65, "nearest_atoms": ["H 0.00 0.00 0.72", "W 0.00 -1.85 -0.14", "W -1.60 0.93 -0.14", "W 1.60 0.93 -0.14", "Te 0.00 0.00 -2.11", "Te 1.69 -2.94 1.71", "Te 3.39 0.01 1.71", "Te -1.69 -2.94 1.71", "Te -3.39 0.01 1.71", "Te -1.70 2.94 1.71", "Te 1.70 2.94 1.71", "W 3.47 -2.00 -0.08", "W -3.47 -2.00 -0.08", "W 0.00 4.01 -0.08"]}, {"charge": 0, "method": "HSE06", "net_spin_μB": 1, "structure": "One H lies 0.85 Å inwards and 0.59 Å sideways from a site of Te, with 2 W at 1.89 Å. From it, that site's other neighbours are 1 W at 2.83 Å. Of the host's atoms, these have drawn together: W–W from 3.52 to 3.12 Å.", "largest_moments_μB": ["W 0.81"], "Bader_charges_e": ["H -0.44"], "one_electron_levels_in_the_gap_eV": {"HSE06": ["0.12: up, filled, 65% on W, 31% on Te", "1.33: up, empty, 68% on W, 25% on Te, 7% on H", "1.38 (×2): down, empty, 67% on W, 28% on Te, 6% on H"], "r²SCAN+rVV10 with spin–orbit coupling": ["0.71 (×2): empty", "0.79: empty"]}, "nearest_atoms": ["H 0.00 0.00 0.87", "W -0.41 -1.57 -0.11", "W 1.15 1.14 -0.11", "W -2.26 1.31 -0.21", "Te -0.54 0.31 -2.04", "Te 1.23 -2.66 1.75", "Te 2.92 0.27 1.75", "Te 1.18 3.20 1.70", "Te -2.18 -2.62 1.70", "Te -3.93 0.33 1.70", "Te -2.25 3.25 1.70", "W 2.99 -1.72 -0.07", "Te 1.24 -2.75 -1.87", "Te 3.00 0.31 -1.87"]}, {"charge": -1, "method": "HSE06", "net_spin_μB": 0, "structure": "One H lies 1.00 Å inwards and 0.33 Å sideways from a site of Te, with 3 W at 1.86, 2.17 and 2.19 Å. Of the host's atoms, these have drawn together: W–W from 3.52 to 2.87 Å.", "Bader_charges_e": ["H -0.41"], "one_electron_levels_in_the_gap_eV": {"HSE06": ["0.45: filled, 62% on W, 29% on Te, 9% on H"], "r²SCAN+rVV10 with spin–orbit coupling": ["0.22 (×2): filled"]}, "charge_correction_eV": 0.67, "nearest_atoms": ["H 0.00 0.00 0.69", "W 1.40 0.82 -0.21", "W -0.52 -1.94 -0.14", "W -1.95 0.54 -0.14", "Te -0.26 -0.14 -2.15", "Te 3.11 -0.12 1.70", "Te 1.44 2.77 1.69", "Te 1.34 -3.03 1.62", "Te -1.97 2.69 1.62", "Te -2.06 -3.09 1.76", "Te -3.72 -0.22 1.76", "W 3.26 -2.12 -0.08", "W -0.22 3.90 -0.08", "Te 3.26 -0.14 -1.91", "Te 1.50 2.91 -1.91"], "next_states_found": [{"higher_by_eV": {"HSE06": 0.0}, "net_spin_μB": 0, "structure": "One H lies 0.92 Å inwards and 0.55 Å sideways from a site of Te, with 2 W at 1.81 and 2.07 Å. From it, that site's other neighbours are 1 W at 2.57 Å. Of the host's atoms, these have drawn together: W–W from 3.52 to 2.90 Å."}, {"higher_by_eV": {"HSE06": 0.05}, "net_spin_μB": 2, "structure": "One H lies 1.07 Å inwards from a site of Te, with 3 W at 2.03, 2.05 and 2.07 Å."}]}], "lowest_neutral_shapes_of_the_search": [{"method": "r²SCAN+rVV10, roughly, in the small cell", "above_the_lowest_eV": 0.0, "net_spin_μB": 1, "structure": "One H lies 0.83 Å inwards and 0.60 Å sideways from a site of Te, with 2 W at 1.90 Å. From it, that site's other neighbours are 1 W at 2.89 Å. Of the host's atoms, these have drawn together: W–W from 3.54 to 3.16 Å."}, {"method": "r²SCAN+rVV10, roughly, in the small cell", "above_the_lowest_eV": 0.04, "net_spin_μB": 1, "structure": "One H lies 1.01 Å inwards from a site of Te, with 3 W at 2.01 (×2) and 2.08 Å. Of the host's atoms, these have drawn together: W–W from 3.54 to 3.07 Å."}, {"method": "r²SCAN+rVV10, roughly, in the small cell", "above_the_lowest_eV": 0.76, "net_spin_μB": 1, "structure": "One Te lies 1.28 Å inwards and 0.07 Å sideways from a site of Te, with 3 W at 2.56, 2.59 and 2.65 Å. One H lies 0.41 Å inwards and 1.37 Å sideways from a site of Te, with 1 W at 1.69 Å. From it, that site's other neighbours are 2 W at 3.74 and 3.81 Å. Those two sites are 3.60 Å apart, one above the other. Of the host's atoms, these have drawn together: W–W from 3.54 to 3.09 Å, W–W from 3.54 to 3.12 Å, W–W from 3.54 to 3.17 Å (×2) and W–W from 3.54 to 3.18 Å."}], "run_times": ["r²SCAN+rVV10 single point in our DFT code (36 atoms): 15 s on 4 vCPUs (AMD EPYC).", "r²SCAN+rVV10 rough relaxations of the search, up to eight in turn, in our DFT code, 19 runs (36 atoms): 41 to 2,259 s each on 4 vCPUs (AMD EPYC 9755).", "relaxations with a learned potential, and not DFT (36 atoms): 2 s on one shared H100.", "r²SCAN+rVV10 single point in our DFT code, 5 runs (108 atoms): 69 to 258 s each on 16 vCPUs (AMD EPYC, AMD EPYC 9755).", "r²SCAN+rVV10 relaxation in our DFT code, 12 runs (108 atoms): 159 to 781 s each on 16 vCPUs (AMD EPYC 9755, Intel Xeon 6975P-C).", "HSE06 single point in our DFT code (108 atoms): 20 s on one H200.", "HSE06 relaxation in our DFT code, 10 runs (108 atoms): 16 to 106 s each on one H100.", "HSE06 search for a lower electronic state in our DFT code, 4 runs (108 atoms): 67 to 100 s each on one H100.", "r²SCAN+rVV10 search for a lower electronic state in our DFT code, 4 runs (108 atoms): 718 to 1,158 s each on 16 vCPUs (AMD EPYC 9755).", "screened hybrid single point in our DFT code (108 atoms): 39 s on one H200.", "screened hybrid single point with a search for a lower electronic state in our DFT code, 3 runs (108 atoms): 62 to 169 s each on one H100.", "rev-vdW-DF2 single point in our DFT code (108 atoms): 44 s on 16 vCPUs (AMD EPYC).", "rev-vdW-DF2 relaxation with a search for a lower electronic state in our DFT code, 3 runs (108 atoms): 174 to 638 s each on 16 vCPUs (AMD EPYC 9755).", "r²SCAN+rVV10 spin–orbit single point in our DFT code (108 atoms): 17 s on one H200.", "r²SCAN+rVV10 spin–orbit single point with a search for a lower electronic state in our DFT code, 3 runs (108 atoms): 30 to 58 s each on one H100."]}